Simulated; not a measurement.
{"material": "β-AlGaO₃/β-Al₀.₅In₀.₅GaO₃ on β-Ga₂O₃(001)", "family": "junctions of β-Ga₂O₃'s alloys", "design": {"substrate": "beta-Ga2O3", "face": "001", "first": "beta-AlGaO3", "second": "beta-Al0.5In0.5GaO3"}, "junction": "β-AlGaO₃/β-Al₀.₅In₀.₅GaO₃ on β-Ga₂O₃(001)", "structure": "β-gallia", "substrate": "β-Ga₂O₃", "face": "(001)", "method": {"program": "dft", "version": "0.2.0 for most permittivities and relaxations of superlattices", "settings": "PAW at 520 eV. Each layer is relaxed in r²SCAN as a strained bulk crystal. Its band edges are those of a dielectric-dependent hybrid, which is PBE0 with its share of exact exchange set once to the inverse of the layer's electronic permittivity in r²SCAN. r²SCAN adds the shifts from a finer k-mesh and from spin–orbit coupling. The potentials at the atoms of an r²SCAN superlattice line up the two layers, whose middles are held while the interfaces relax, and the barriers are the mean of its two interfaces'."}, "check_against_measurements": {"summary": "The barrier for electrons was compared with 10 measured junctions of β-(Al,Ga)₂O₃ on β-Ga₂O₃ (Bhuiyan et al., 2020, 2021 and 2023; Wakabayashi et al., 2018), each a valence offset from photoemission plus measured gaps, with up to 52% Al, which was rounded to eighths. Its mean error was 0.07 eV in a value and 0.12 eV in a change between two junctions, but nine of the ten come from one laboratory and are uncertain by 0.15 to 0.2 eV, and four are on (100), which isn't offered here since its calculated value depends by up to 0.2 eV on where the alloy's cell is cut. The barrier for holes, on which the type of alignment rests, failed its check, and the face's effect, alloys with In or more Al, other substrates and the gaps are unchecked.", "properties": {"barrier for electrons": {"bar": "met", "least_change_taken_as_resolved": "0.2 eV"}}, "failed": {"barrier for holes": "an error in a change of 0.133 eV, against a bar of 0.06 and 0.125 for predicting no change"}}, "warnings": "An alloy is one small ordered cell, the interfaces are undoped, and the atoms don't vibrate. Whether a layer could be grown, or would relax its strain, separate or take another structure, is untested.", "definitions": "The barrier for electrons is the second layer's conduction edge less the first's, and that for holes is the first's valence edge less the second's. Of the four methods, the last is the result, and the only one that the check against measurements speaks of. The substrate only sets the lattice in the plane. Strain is positive under tension, against a lattice that in an alloy is interpolated linearly between calculated ones.", "barriers_from_the_first_layer_into_the_second_eV": {"r²SCAN": {"electrons": -0.819, "holes": -0.12}, "HSE06": {"electrons": -0.833, "holes": -0.155}, "dielectric-dependent hybrid": {"electrons": -0.925, "holes": -0.306}, "that hybrid with spin–orbit coupling": {"electrons": -0.924, "holes": -0.305}}, "calculated_alignment": "straddling (type I)", "layers": [{"material": "β-AlGaO₃", "is_an_ordered_model_of_an_alloy": true, "strains_along_the_cell_vectors_in_the_plane_percent": [1.85, 2.19], "principal_strains_in_the_plane_percent": [1.85, 2.19], "strain_along_the_growth_percent": -1.2, "mean_bonds_A": {"Al–O": 1.953, "Ga–O in tetrahedra": 1.854}, "electronic_permittivity_r2scan": 3.37, "share_of_exact_exchange": 0.297, "orbitals_of_the_edges_r2scan": {"valence": {"O 2p": 0.987, "Ga 3d": 0.01}, "conduction": {"O 2s": 0.306, "O 2p": 0.055, "Al 3s": 0.208, "Ga 4s": 0.427}}, "gap_eV": {"r²SCAN": 3.703, "HSE06": 4.825, "dielectric-dependent hybrid": 6.044, "that hybrid with spin–orbit coupling": 6.044}, "structure_before_relaxing_A": {"symbols": ["O", "O", "O", "O", "O", "O", "O", "O", "O", "O", "O", "O", "Al", "Al", "Al", "Al", "Ga", "Ga", "Ga", "Ga"], "cell": [[12.254, 0.0, 0.0], [0.0, 3.039, 0.0], [-1.359069, 0.0, 5.479847]], "positions": [[1.872412, 0.0, 0.602783], [7.999412, 1.5195, 0.602783], [5.728703, 0.0, 1.408321], [11.855703, 1.5195, 1.408321], [9.540145, 0.0, 2.394693], [3.413145, 1.5195, 2.394693], [1.354786, 0.0, 3.085154], [7.481786, 1.5195, 3.085154], [5.166228, 0.0, 4.071526], [-0.960772, 1.5195, 4.071526], [9.022519, 0.0, 4.877064], [2.895519, 1.5195, 4.877064], [7.660892, 0.0, 1.720672], [1.533892, 1.5195, 1.720672], [3.234039, 0.0, 3.759175], [9.361039, 1.5195, 3.759175], [10.872531, 0.0, 1.123369], [4.745531, 1.5195, 1.123369], [0.0224, 0.0, 4.356478], [6.1494, 1.5195, 4.356478]]}, "structure_after_relaxing_A": {"symbols": ["O", "O", "O", "O", "O", "O", "O", "O", "O", "O", "O", "O", "Al", "Al", "Al", "Al", "Ga", "Ga", "Ga", "Ga"], "cell": [[12.254, 0.0, 0.0], [0.0, 3.039, 0.0], [-1.439284, 0.0, 5.479322]], "positions": [[1.796307, -0.0, 0.633096], [7.923307, 1.5195, 0.633096], [5.776248, -0.0, 1.439448], [11.903248, 1.5195, 1.439448], [9.463234, 0.0, 2.381078], [3.336234, 1.5195, 2.381078], [1.351483, -0.0, 3.098244], [7.478483, 1.5195, 3.098244], [5.038468, -0.0, 4.039874], [-1.088532, 1.5195, 4.039874], [9.01841, 0.0, 4.846226], [2.89141, 1.5195, 4.846226], [7.634538, -0.0, 1.730602], [1.507538, 1.5195, 1.730602], [3.180178, 0.0, 3.74872], [9.307178, 1.5195, 3.74872], [10.885902, -0.0, 1.147825], [4.758902, 1.5195, 1.147825], [-0.071186, 0.0, 4.331497], [6.055814, 1.5195, 4.331497]]}}, {"material": "β-Al₀.₅In₀.₅GaO₃", "is_an_ordered_model_of_an_alloy": true, "strains_along_the_cell_vectors_in_the_plane_percent": [-2.02, -1.97], "principal_strains_in_the_plane_percent": [-2.02, -1.97], "strain_along_the_growth_percent": 1.73, "mean_bonds_A": {"In–O": 2.13, "Al–O": 1.955, "Ga–O in tetrahedra": 1.841}, "electronic_permittivity_r2scan": 3.63, "share_of_exact_exchange": 0.276, "orbitals_of_the_edges_r2scan": {"valence": {"O 2p": 0.984, "Ga 3d": 0.01}, "conduction": {"O 2s": 0.281, "O 2p": 0.089, "In 5s": 0.232, "In 5p": 0.013, "Al 3s": 0.072, "Ga 4s": 0.302, "Ga 4p": 0.009}}, "gap_eV": {"r²SCAN": 2.763, "HSE06": 3.837, "dielectric-dependent hybrid": 4.813, "that hybrid with spin–orbit coupling": 4.815}, "structure_before_relaxing_A": {"symbols": ["O", "O", "O", "O", "O", "O", "O", "O", "O", "O", "O", "O", "In", "Al", "In", "Al", "Ga", "Ga", "Ga", "Ga"], "cell": [[12.254, 0.0, 0.0], [0.0, 3.039, 0.0], [-1.325409, 0.0, 5.788433]], "positions": [[1.876115, 0.0, 0.636728], [8.003115, 1.5195, 0.636728], [5.737354, 0.0, 1.487627], [11.864354, 1.5195, 1.487627], [9.554854, 0.0, 2.529545], [3.427854, 1.5195, 2.529545], [1.373737, 0.0, 3.258888], [7.500737, 1.5195, 3.258888], [5.191237, 0.0, 4.300806], [-0.935763, 1.5195, 4.300806], [9.052476, 0.0, 5.151705], [2.925476, 1.5195, 5.151705], [7.671462, 0.0, 1.817568], [1.544462, 1.5195, 1.817568], [3.257129, 0.0, 3.970865], [9.384129, 1.5195, 3.970865], [10.879431, 0.0, 1.186629], [4.752431, 1.5195, 1.186629], [0.04916, 0.0, 4.601804], [6.17616, 1.5195, 4.601804]]}, "structure_after_relaxing_A": {"symbols": ["O", "O", "O", "O", "O", "O", "O", "O", "O", "O", "O", "O", "In", "Al", "In", "Al", "Ga", "Ga", "Ga", "Ga"], "cell": [[12.254, 0.0, 0.0], [0.0, 3.039, 0.0], [-1.319117, 0.0, 5.817896]], "positions": [[1.738834, -0.0, 0.640081], [8.173853, 1.5195, 0.595891], [5.606272, -0.0, 1.463696], [11.862342, 1.5195, 1.456907], [9.720097, 0.0, 2.680736], [3.267965, 1.5195, 2.35381], [1.214786, -0.0, 3.13716], [7.666918, 1.5195, 3.464086], [5.328612, 0.0, 4.3542], [-0.927459, 1.5195, 4.360989], [9.19605, 0.0, 5.177815], [2.76103, 1.5195, 5.222005], [7.685194, -0.0, 1.931999], [1.407566, 1.5195, 1.752576], [3.249689, 0.0, 3.885897], [9.527317, 1.5195, 4.06532], [10.880198, -0.0, 1.184404], [4.627253, 1.5195, 1.117411], [0.054685, 0.0, 4.633492], [6.307631, 1.5195, 4.700485]]}}], "superlattice": {"thicknesses_A": {"β-Al₀.₅In₀.₅GaO₃": 14.5, "β-AlGaO₃": 13.7}, "atoms_held": [1, 4, 7, 10, 13, 16, 19, 21, 23, 25, 26, 28, 31, 34, 37, 39, 41, 44, 46, 48, 51, 53, 54, 56, 58, 60, 63, 66, 69, 72, 75, 78, 80, 82, 85, 88, 91, 93, 95, 98], "structure_before_relaxing_A": {"symbols": ["O", "O", "O", "O", "O", "O", "O", "O", "O", "O", "O", "O", "O", "O", "O", "O", "O", "O", "O", "O", "O", "O", "O", "O", "O", "O", "O", "O", "O", "O", "In", "In", "In", "Al", "Al", "Al", "In", "In", "Al", "Al", "Ga", "Ga", "Ga", "Ga", "Ga", "Ga", "Ga", "Ga", "Ga", "Ga", "O", "O", "O", "O", "O", "O", "O", "O", "O", "O", "O", "O", "O", "O", "O", "O", "O", "O", "O", "O", "O", "O", "O", "O", "O", "O", "O", "O", "O", "O", "Al", "Al", "Al", "Al", "Al", "Al", "Al", "Al", "Al", "Al", "Ga", "Ga", "Ga", "Ga", "Ga", "Ga", "Ga", "Ga", "Ga", "Ga"], "cell": [[12.254, 0.0, 0.0], [0.0, 3.039, 0.0], [5.357998, 0.0, 28.243045]], "positions": [[1.738834, 0.0, 0.640081], [12.673717, 0.0, 6.457977], [11.3546, 0.0, 12.275873], [8.173853, 1.5195, 0.595891], [6.854736, 1.5195, 6.413787], [5.535619, 1.5195, 12.231683], [5.606272, 0.0, 1.463696], [4.287155, 0.0, 7.281592], [2.968038, 0.0, 13.099488], [11.862342, 1.5195, 1.456907], [10.543225, 1.5195, 7.274803], [9.224108, 1.5195, 13.092699], [9.720097, 0.0, 2.680736], [8.40098, 0.0, 8.498632], [7.081863, 0.0, 14.316528], [3.267965, 1.5195, 2.35381], [1.948848, 1.5195, 8.171706], [12.883731, 1.5195, 13.989602], [1.214786, 0.0, 3.13716], [12.149669, 0.0, 8.955056], [7.666918, 1.5195, 3.464086], [6.347801, 1.5195, 9.281982], [5.328612, 0.0, 4.3542], [4.009495, 0.0, 10.172096], [11.326541, 1.5195, 4.360989], [10.007424, 1.5195, 10.178885], [9.19605, 0.0, 5.177815], [7.876933, 0.0, 10.995711], [2.76103, 1.5195, 5.222005], [13.695913, 1.5195, 11.039901], [7.685194, 0.0, 1.931999], [6.366077, 0.0, 7.749895], [5.04696, 0.0, 13.567791], [1.407566, 1.5195, 1.752576], [12.342449, 1.5195, 7.570472], [11.023332, 1.5195, 13.388368], [3.249689, 0.0, 3.885897], [1.930572, 0.0, 9.703793], [9.527317, 1.5195, 4.06532], [8.2082, 1.5195, 9.883216], [10.880198, 0.0, 1.184404], [9.561081, 0.0, 7.0023], [8.241964, 0.0, 12.820196], [4.627253, 1.5195, 1.117411], [3.308136, 1.5195, 6.935307], [14.243019, 1.5195, 12.753203], [12.308685, 0.0, 4.633492], [10.989568, 0.0, 10.451388], [6.307631, 1.5195, 4.700485], [4.988514, 1.5195, 10.518381], [10.032872, 0.0, 17.917497], [8.593588, 0.0, 23.396819], [3.905872, 1.5195, 17.917497], [14.720588, 1.5195, 23.396819], [14.012813, 0.0, 18.723849], [12.573529, 0.0, 24.203171], [7.885813, 1.5195, 18.723849], [6.446529, 1.5195, 24.203171], [5.445799, 0.0, 19.665479], [16.260515, 0.0, 25.144801], [11.572799, 1.5195, 19.665479], [10.133515, 1.5195, 25.144801], [11.027332, 0.0, 14.903323], [9.588048, 0.0, 20.382645], [8.148764, 0.0, 25.861967], [4.900332, 1.5195, 14.903323], [15.715048, 1.5195, 20.382645], [14.275764, 1.5195, 25.861967], [14.714317, 0.0, 15.844953], [13.275033, 0.0, 21.324275], [11.835749, 0.0, 26.803597], [8.587317, 1.5195, 15.844953], [7.148033, 1.5195, 21.324275], [5.708749, 1.5195, 26.803597], [6.440259, 0.0, 16.651305], [5.000975, 0.0, 22.130627], [15.815691, 0.0, 27.609949], [12.567259, 1.5195, 16.651305], [11.127975, 1.5195, 22.130627], [9.688691, 1.5195, 27.609949], [3.617103, 0.0, 19.015003], [14.431819, 0.0, 24.494325], [9.744103, 1.5195, 19.015003], [8.304819, 1.5195, 24.494325], [12.856027, 0.0, 15.553799], [11.416743, 0.0, 21.033121], [9.977459, 0.0, 26.512443], [6.729027, 1.5195, 15.553799], [5.289743, 1.5195, 21.033121], [16.104459, 1.5195, 26.512443], [6.868467, 0.0, 18.432226], [5.429183, 0.0, 23.911548], [12.995467, 1.5195, 18.432226], [11.556183, 1.5195, 23.911548], [9.604663, 0.0, 16.136576], [8.165379, 0.0, 21.615898], [6.726095, 0.0, 27.09522], [3.477663, 1.5195, 16.136576], [14.292379, 1.5195, 21.615898], [12.853095, 1.5195, 27.09522]]}, "structure_after_relaxing_A": {"symbols": ["O", "O", "O", "O", "O", "O", "O", "O", "O", "O", "O", "O", "O", "O", "O", "O", "O", "O", "O", "O", "O", "O", "O", "O", "O", "O", "O", "O", "O", "O", "In", "In", "In", "Al", "Al", "Al", "In", "In", "Al", "Al", "Ga", "Ga", "Ga", "Ga", "Ga", "Ga", "Ga", "Ga", "Ga", "Ga", "O", "O", "O", "O", "O", "O", "O", "O", "O", "O", "O", "O", "O", "O", "O", "O", "O", "O", "O", "O", "O", "O", "O", "O", "O", "O", "O", "O", "O", "O", "Al", "Al", "Al", "Al", "Al", "Al", "Al", "Al", "Al", "Al", "Ga", "Ga", "Ga", "Ga", "Ga", "Ga", "Ga", "Ga", "Ga", "Ga"], "cell": [[12.254, 0.0, 0.0], [0.0, 3.039, 0.0], [5.357998, 0.0, 28.243045]], "positions": [[1.767295, -0.0, 0.681806], [12.673717, 0.0, 6.457977], [11.399706, 0.0, 12.298065], [8.082818, 1.5195, 0.529086], [6.854736, 1.5195, 6.413787], [5.536588, 1.5195, 12.205269], [5.572597, -0.0, 1.527755], [4.287155, 0.0, 7.281592], [2.910423, 0.0, 12.990345], [11.883231, 1.5195, 1.469979], [10.543225, 1.5195, 7.274803], [9.269228, 1.5195, 13.126485], [9.703413, -0.0, 2.67375], [8.40098, 0.0, 8.498632], [7.019498, 0.0, 14.229387], [3.273803, 1.5195, 2.350829], [1.948848, 1.5195, 8.171706], [12.893954, 1.5195, 14.132815], [1.223431, -0.0, 3.152259], [12.149669, 0.0, 8.955056], [7.660736, 1.5195, 3.448799], [6.347801, 1.5195, 9.281982], [5.326595, -0.0, 4.387285], [4.009495, 0.0, 10.172096], [11.321779, 1.5195, 4.348081], [10.007424, 1.5195, 10.178885], [9.19605, 0.0, 5.177815], [7.894269, 0.0, 10.997461], [2.76103, 1.5195, 5.222005], [13.634459, 1.5195, 11.032725], [7.670916, 0.0, 1.890382], [6.366077, 0.0, 7.749895], [4.96026, 0.0, 13.500445], [1.423328, 1.5195, 1.800411], [12.342449, 1.5195, 7.570472], [11.090694, 1.5195, 13.418659], [3.271926, 0.0, 3.887644], [1.930572, 0.0, 9.703793], [9.510292, 1.5195, 4.065405], [8.2082, 1.5195, 9.883216], [10.892953, -0.0, 1.225045], [9.561081, 0.0, 7.0023], [8.265941, 0.0, 12.808523], [4.634418, 1.5195, 1.094374], [3.308136, 1.5195, 6.935307], [14.149575, 1.5195, 12.772831], [12.308685, 0.0, 4.633492], [11.003953, -0.0, 10.459655], [6.307631, 1.5195, 4.700485], [4.979701, 1.5195, 10.503295], [10.049645, 0.0, 17.920384], [8.593588, 0.0, 23.396819], [3.876648, 1.5195, 17.917599], [14.720588, 1.5195, 23.396819], [14.012813, 0.0, 18.723849], [12.573238, -0.0, 24.223535], [7.885813, 1.5195, 18.723849], [6.442485, 1.5195, 24.19389], [5.445799, 0.0, 19.665479], [16.268648, -0.0, 25.1618], [11.572799, 1.5195, 19.665479], [10.128192, 1.5195, 25.134442], [10.972126, 0.0, 14.825318], [9.588048, 0.0, 20.382645], [8.131964, -0.0, 25.855526], [4.884789, 1.5195, 15.036342], [15.715048, 1.5195, 20.382645], [14.28703, 1.5195, 25.857765], [14.666442, 0.0, 15.760011], [13.275033, 0.0, 21.324275], [11.807358, -0.0, 26.830989], [8.636713, 1.5195, 15.864978], [7.148033, 1.5195, 21.324275], [5.723772, 1.5195, 26.814753], [6.489222, 0.0, 16.657318], [5.000975, 0.0, 22.130627], [15.843593, -0.0, 27.658035], [12.5444, 1.5195, 16.618699], [11.127975, 1.5195, 22.130627], [9.642592, 1.5195, 27.56445], [3.617103, 0.0, 19.015003], [14.451193, 0.0, 24.500212], [9.744103, 1.5195, 19.015003], [8.28629, 1.5195, 24.491289], [12.781472, 0.0, 15.485306], [11.416743, 0.0, 21.033121], [9.955709, 0.0, 26.476259], [6.809827, 1.5195, 15.570589], [5.289743, 1.5195, 21.033121], [16.116606, 1.5195, 26.56035], [6.87642, -0.0, 18.437155], [5.429183, 0.0, 23.911548], [12.981933, 1.5195, 18.411945], [11.556183, 1.5195, 23.911548], [9.628193, 0.0, 16.130522], [8.165379, 0.0, 21.615898], [6.728073, -0.0, 27.133916], [3.391422, 1.5195, 16.162067], [14.292379, 1.5195, 21.615898], [12.848979, 1.5195, 27.051961]]}}, "run_times": ["r²SCAN relaxation of a strained layer in the DFT code (20 atoms): 17 s on 16 vCPUs (AMD EPYC).", "r²SCAN bands and permittivity of a strained layer in the DFT code (20 atoms): 202 s on 16 vCPUs (AMD EPYC).", "r²SCAN, HSE06, dielectric-dependent hybrid and spin–orbit levels of a strained layer in the DFT code (20 atoms): 48 s on 16 vCPUs (AMD EPYC).", "r²SCAN relaxation of a strained layer in the DFT code (20 atoms): 42 s on 16 vCPUs (Intel Xeon).", "r²SCAN bands and permittivity of a strained layer in the DFT code (20 atoms): 69 s on 16 vCPUs (AMD EPYC).", "r²SCAN, HSE06, dielectric-dependent hybrid and spin–orbit levels of a strained layer in the DFT code (20 atoms): 65 s on 16 vCPUs (AMD EPYC).", "r²SCAN relaxation of the superlattice (100 atoms): 208 s on 16 vCPUs (Intel Xeon)."]}